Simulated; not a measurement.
{"formula": "Y3AuSn3", "space_group": "C2/m", "property": "orbital make-up of the electronic states", "method": {"name": "r²SCAN, with Löwdin's projections of the states", "program": "our DFT code", "known_error": "In our tests on 61 crystals, our DFT code and VASP agreed within 0.05 eV on a centre and 1 point on a share nine times in ten, but another choice of orbitals often changes a share by 10 to 60% of itself, and typically moves a centre by 0.1 eV, or by 0.3 for an early metal's d and 0.7 for a metal's p."}, "notes": ["Our DFT code projects the states on free atoms' orbitals, made orthogonal by Löwdin's method, and our own script averages over energy, so counts and shares are approximate.", "A shell's centre is the mean energy of the middle 80% of its filled states, over all its element's atoms, and its marks are the means around their 10% and 90% points. Its count includes its share of the bonds, so a formally empty shell has one too.", "Energies are from the Fermi level, and states are counted down to −12 eV, or −17 for Y 4d, Sn 5s and Sn 5p. A shell may have gaps between its marks, so its centre is a mean and needn't be a level. Weight in a distant band can pull a mark far out, and the centre too.", "Densities of states are of both spins, and are converged to about 5%, except beside narrow peaks and in dips. Those at the Fermi level are averaged over about 0.1 eV, so beside a steep edge they take in its tail.", "The rest of the states lies in shells that aren't named, such as most elements' outer s, or in no orbital, as between the atoms. Most metals' empty p shells aren't projected on, so their neighbours' counts and shares take in part of that weight.", "The d shell of Y is wide enough to take in part of the neighbours' states, so its weight in the filled states and at the Fermi level can be too high.", "These states are calculated without spin–orbit coupling, which would split Au 5d and Sn 5p."], "structure": {"cell": {"a": 11.285, "b": 4.503, "c": 14.991, "beta": 109.15}, "sites": [["Y", "4i", 0.0215, 0, 0.3778], ["Y", "4i", 0.1008, 0, 0.9249], ["Y", "4i", 0.2319, 0, 0.2294], ["Au", "4i", 0.2705, 0, 0.6202], ["Sn", "4i", 0.36, 0, 0.4584], ["Sn", "4i", 0.3725, 0, 0.9238], ["Sn", "4i", 0.4919, 0, 0.772]], "relaxed_in": "r²SCAN", "starting_structure": "a calculated one from the Alexandria database"}, "values": {"filled_shells": {"Y 4d": {"electrons_per_atom": 2.1, "centre_eV": -2.08, "lower_mark_eV": -6.7, "upper_mark_eV": -0.3}, "Au 5d": {"electrons_per_atom": 9.6, "centre_eV": -5.37, "lower_mark_eV": -6.1, "upper_mark_eV": -4.2}, "Sn 5s": {"electrons_per_atom": 1.4, "centre_eV": -7.82, "lower_mark_eV": -9.5, "upper_mark_eV": -3.8}, "Sn 5p": {"electrons_per_atom": 3.0, "centre_eV": -2.72, "lower_mark_eV": -6.1, "upper_mark_eV": -0.9}}, "states_at_the_fermi_level_per_eV_per_atom": 0.44, "mean_states_per_eV_per_atom_in_ranges_from_the_fermi_level": {"−1.5 to 0 eV": 0.46, "−0.3 to 0 eV": 0.44, "0 to 0.3 eV": 0.61, "0 to 1.5 eV": 0.49}, "shares_at_the_fermi_level_percent": {"Y 4d": 65, "Sn 5p": 22, "Au 5d": 3, "Sn 5s": 1, "the rest": 8}, "states_at_the_fermi_level_per_eV_per_atom_of_its_element": {"Y 4d": 0.67, "Au 5d": 0.083, "Sn 5s": 0.015, "Sn 5p": 0.23}}, "ground_state": {"method": "r²SCAN", "program": "our DFT code", "energy_above_hull_meV_per_atom": 66, "magnetic_order": "none"}, "notes_on_the_results": {"notes": ["Within 1.5 eV of the Fermi level the density of states, per eV and atom and averaged over about 0.1 eV, is highest (0.79) at −0.50 eV. It stays above half of that from −0.72 to +0.72 eV. Within 1.5 eV of the Fermi level it is lowest (0.33) at −0.80 eV."]}, "run_times": {"this_property": ["Our DFT code, r²SCAN single point with density of states (14 atoms, 9×9×9 k-mesh, 16×16×16 k-mesh for the density of states): 6.1 min on 16 vCPUs (Intel Xeon)."]}}